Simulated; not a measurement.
{"formula": "Sr4VMoO8", "space_group": "C2/m", "property": "band gap and magnetic moments under pressure", "method": {"name": "r²SCAN+U (U = 1 eV on V and 2.7 eV on Mo), from cells of slightly less and more volume with the shape and atoms relaxed, at 0 K", "program": "dft", "known_error": "In our tests of r²SCAN on nine mostly stiff crystals without moments, the gap's dE/d ln V was on average 1.0 eV from the measured one and its dE/dP 7 meV per GPa, though a soft crystal's error per GPa can be many times that, and those tests say nothing of a magnet's slopes."}, "notes": ["The remaining notes are on the crystal's structure and ground state.", "The gap in r²SCAN+U may be too narrow, but a U on Mo or W can also open a gap in a crystal that is really a metal.", "r²SCAN+U can choose the wrong magnetic order, or give one to a crystal that really has none.", "With a U, an order of the d orbitals can distort a crystal far more than it really does."], "caution": "Some of these results are doubtful; see the notes after them.", "values": {"gap_slope_with_pressure_meV_per_GPa": null, "gap_slope_with_log_volume_eV": null, "least_direct_gap_slope_with_log_volume_eV": null, "log_moment_slope_with_log_volume": 0.31, "hydrostatic_bulk_modulus_GPa": 134}, "structure": {"cell": {"a": 5.515, "b": 12.696, "c": 5.512, "beta": 90.8}, "sites": [["Sr", "4g", 0, 0.3521, 0], ["Sr", "4h", 0, 0.1458, 0.5], ["V", "2a", 0, 0, 0], ["Mo", "2d", 0, 0.5, 0.5], ["O", "4g", 0, 0.1592, 0], ["O", "4h", 0, 0.3385, 0.5], ["O", "4i", 0.246, 0, 0.7527], ["O", "4i", 0.2563, 0, 0.2554]], "relaxed_in": "r²SCAN+U (U = 1 eV on V and 2.7 eV on Mo)", "starting_structure": "a guess, made by putting other elements into another crystal's structure, and relaxing or resizing it with learned potentials"}, "ground_state": {"method": "r²SCAN+U", "program": "dft", "energy_above_hull_meV_per_atom": 0, "band_gap_eV": 0.86, "magnetic_order": "antiferromagnetic"}, "notes_on_the_results": {"notes": ["With 2% less and more volume (steps of 0.02 in ln V), and the shape and atoms relaxed, in the same magnetic order, the pressure changes by +2.82 and −2.55 GPa, which is a bulk modulus of 134 GPa. Each 1% of volume changes a by 0.33%, b by 0.33% and c by 0.34%, and the angles too.", "The r²SCAN+U gap changes by −65 meV when squeezed and by +52 meV when stretched. Those make no single slope. The squeezed side alone gives a dE/d ln V of 3.26 eV and the stretched side 2.62, and neither counts as a result.", "The least direct gap changes by −81 meV when squeezed and by +50 meV when stretched. Those make no single slope. The squeezed side alone gives a dE/d ln V of 4.03 eV and the stretched side 2.48, and neither counts as a result.", "The integral of the spin density's size, which is 0.23 μB per atom, changes by −0.64% when squeezed and by +0.59% when stretched, so d ln m/d ln V is 0.31.", "The remaining notes are on the crystal's structure and ground state.", "The crystal's relaxation began in space group Cmmm with 14 atoms in the primitive cell, and didn't keep that symmetry.", "The lowest calculated mixture of competing phases rests on the fitted energy of Mo, with which that metal's compounds are usually off by 0.1 eV for each of its atoms, and seldom by over 0.3. Alloys and other metal-rich compounds of Mo are left out in r²SCAN+U, and one of them might lower the mixture."]}, "run_times": {"this_property": ["r²SCAN+U relaxation in a fixed cell, 9 runs (28 atoms, 120 k-points, spin-polarised): from 63 s (2 steps) to 2.5 min (6 steps) on 16 vCPUs (AMD EPYC), summing to 17 min.", "r²SCAN+U single point with band energies, 3 runs (28 atoms, 120 k-points, spin-polarised): from 56 s (bands at 78 k-points) to 70 s (bands at 75 k-points) on 16 vCPUs (AMD EPYC), summing to 3.0 min.", "Together these used 5.2 vCPU-hours."]}}